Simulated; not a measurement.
{"formula": "NaNO3", "space_group": "R-3c", "property": "orbital make-up of the electronic states", "method": {"name": "r²SCAN, with Löwdin's projections of the states", "program": "our DFT code", "known_error": "In our tests on 61 crystals, our DFT code and VASP agreed within 0.05 eV on a centre and 1 point on a share nine times in ten, but another choice of orbitals often changes a share by 10 to 60% of itself, and typically moves a centre by 0.1 eV, or by 0.3 for an early metal's d and 0.7 for a metal's p."}, "notes": ["Our DFT code projects the states on free atoms' orbitals, made orthogonal by Löwdin's method, and our own script averages over energy, so counts and shares are approximate.", "A shell's centre is the mean energy of the middle 80% of its filled states, over all its element's atoms, and its marks are the means around their 10% and 90% points. Its count includes its share of the bonds, so a formally empty shell has one too.", "What a shell has below the lowest energy that is counted, as in the 2s bands of N, O and F, is left out, so its count can be short.", "Energies are from the valence-band top, and states are counted down to −12 eV. A shell may have gaps between its marks, so its centre is a mean and needn't be a level. Weight in a distant band can pull a mark far out, and the centre too.", "The shares of the highest filled and the lowest empty state are means over any states that are degenerate with them. Those within 0.3 eV can differ, since a flatter band nearby can outweigh that state.", "The rest of the states lies in shells that aren't named, such as most elements' outer s, or in no orbital, as between the atoms. Most metals' empty p shells aren't projected on, so their neighbours' counts and shares take in part of that weight.", "The remaining notes are on the crystal's structure and ground state.", "The gap in r²SCAN is typically 20 to 30% too narrow, by our tests."], "values": {"filled_shells": {"N 2p": {"electrons_per_atom": 1.8, "centre_eV": -7.65, "lower_mark_eV": -8.0, "upper_mark_eV": -7.3}, "O 2p": {"electrons_per_atom": 4.5, "centre_eV": -3.01, "lower_mark_eV": -8.0, "upper_mark_eV": -0.4}}, "shares_within_0.3_eV_of_the_valence_band_top_percent": {"O 2p": 99, "the rest": 1}, "shares_within_0.3_eV_of_the_conduction_band_bottom_percent": {"O 2p": 52, "N 2p": 39, "the rest": 9}, "shares_of_the_highest_filled_state_percent": {"O 2p": 100}, "shares_of_the_lowest_empty_state_percent": {"O 2p": 50, "N 2p": 39, "the rest": 11}}, "structure": {"cell": {"a": 5.075, "c": 16.39}, "sites": [["Na", "6b", 0, 0, 0], ["N", "6a", 0, 0, 0.25], ["O", "18e", 0.2466, 0, 0.25]], "relaxed_in": "r²SCAN", "starting_structure": "a measured one from the Crystallography Open Database"}, "ground_state": {"method": "r²SCAN", "program": "our DFT code", "energy_above_hull_meV_per_atom": 0, "magnetic_order": "none"}, "run_times": {"this_property": ["Our DFT code, r²SCAN single point with density of states (10 atoms, 6×6×6 k-mesh, 13×13×13 k-mesh for the density of states): 6 s on 16 vCPUs (AMD EPYC)."]}}